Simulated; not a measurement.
{"formula": "PuTa3O10", "space_group": "Fddd", "property": "magnetic ground state among collinear orders", "method": {"name": "r²SCAN", "program": "dft", "known_error": "On compounds of Ce, Yb and the actinides in our tests, it told rightly whether a magnet has a net moment or is an antiferromagnet in 29 of 41, and gave moments to 30 of 43 that have no magnetic order."}, "notes": ["The moments are spins alone, and a site's is that within a sphere whose radius is about 0.4 of its atom's shortest bond.", "A label such as O2 counts that element's sites, in the structure's order.", "The values with spin–orbit coupling rest on a further run, with no atom moved and the spins started along c. All the others leave it out. A small change in an actinide's spin doesn't show that the coupling matters little.", "A partly filled 5f shell has several states in r²SCAN, and a calculation can end in one that is up to 0.1 eV per atom above the lowest, with another gap and another ranking of the magnetic orders.", "The moments on plutonium are the spins alone, without the orbital moment, which opposes the spin and is usually as large or larger. The real moments on plutonium, and their order, may be quite different, or they may vanish.", "r²SCAN puts the filled 5f levels of plutonium too high and the empty ones too low, so the real gap may be much wider than r²SCAN's, as it was by 1.5 to 2 eV in our tests of three dioxides.", "With spin–orbit coupling a gap in r²SCAN is usually too narrow, so it needn't be nearer the real one than the gap without."], "caution": "Some of these results are doubtful; see the notes after them.", "structure": {"origin_choice": 2, "cell": {"a": 7.438, "b": 12.845, "c": 15.95}, "sites": [["Pu", "8a", 0.125, 0.125, 0.125], ["Ta", "8b", 0.125, 0.125, 0.625], ["Ta", "16g", 0.125, 0.125, 0.387], ["O", "16f", 0.125, 0.3298, 0.125], ["O", "16g", 0.125, 0.125, 0.0107], ["O", "16g", 0.125, 0.125, 0.5017], ["O", "32h", 0.0704, 0.2724, 0.8788]], "relaxed_in": "r²SCAN", "starting_structure": "a guess, made by putting other elements into another crystal's structure, and relaxing or resizing it with learned potentials"}, "values": {"magnetic_order": "ferromagnetic", "kind_of_order_is_decided_in_this_method": false, "net_moment_μB_per_formula_unit": 3.0, "magnetisation_T": 0.18, "site_moments_μB": {"Pu": 2.52, "O2": -0.15}, "with_spin_orbit": {"sizes_of_spin_moments_μB": {"Pu": 2.42}, "net_spin_moment_μB_per_formula_unit": 2.91}, "without_it_on_the_same_k_points": {"sizes_of_spin_moments_μB": {"Pu": 2.52}, "net_spin_moment_μB_per_formula_unit": 3.0}, "list_of_orders": [{"order": "spins opposed in half of the Pu–Pu pairs at 5.45 Å and none at 7.42 Å", "energy_meV_per_magnetic_atom": -0.2}, {"order": "spins opposed in 1/4 of the Pu–Pu pairs at 5.45 Å and half at 7.42 Å", "energy_meV_per_magnetic_atom": -0.1}, {"order": "spins opposed in half of the Pu–Pu pairs at 5.45 Å and all at 7.42 Å", "energy_meV_per_magnetic_atom": -0.1}, {"order": "spins opposed in 3/4 of the Pu–Pu pairs at 5.45 Å and half at 7.42 Å", "energy_meV_per_magnetic_atom": 0.0}, {"order": "parallel spins", "energy_meV_per_magnetic_atom": 0}, {"order": "spins opposed in all of the Pu–Pu pairs at 5.45 Å and none at 7.42 Å", "energy_meV_per_magnetic_atom": 0.1}]}, "ground_state": {"method": "r²SCAN", "program": "dft", "energy_above_hull_meV_per_atom": 0}, "notes_on_the_results": {"notes": ["By their coarse meshes of k-points, the list's energies can be several meV off.", "The lowest orders that were compared lie within 1 meV per magnetic atom of each other, so in this method the crystal would order only below about 10 K, if at all, unless other pairs of spins couple more strongly.", "The magnetic order is undecided, since the lowest states are too close to rank with confidence. One of them has opposed spins and no net moment, and the values are for another.", "This is the lowest state found from seven collinear starts. The list's distances and energies, per Pu, are from rougher runs with fewer k-points, on the structure relaxed from parallel spins. With the full k-points, and relaxed only where that promised a gain, the best other state lies within 0.1 meV per Pu of it. In the rougher runs, an opposed order at −0.1 meV per Pu has a gap in r²SCAN that is 0.07 eV wider than parallel spins'. The list leaves out the state without moments, which lies at +2177."]}}